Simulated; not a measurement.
{"formula": "YFeC2", "space_group": "Cc", "property": "electric field gradients and quadrupole couplings", "method": {"name": "r²SCAN", "program": "dft", "known_error": "In our tests on 74 crystals, none a known magnet or with a U, 83 quadrupole couplings lay typically 10% from the measured ones, but small ones can be far off, and in four salts with nearly degenerate d orbitals Fe's Mössbauer splittings were mostly 1.6 to 3 times too large."}, "notes": ["The gradients are for atoms at rest. Vzz is the tensor's principal value of largest size. A site's number counts its element's sites in the structure's order.", "The gradients are those of the magnetic state, whose order, uneven filling of the orbitals or slight distortion can give a site a gradient or an asymmetry that the structure's symmetry forbids. Where it makes a site's atoms differ, the largest is given.", "The remaining notes are on the crystal's structure and ground state.", "r²SCAN puts the magnetic metals Cr, Fe and Co too low in energy beside many of their compounds, so one that has been made can seem unstable, most of all where that element is among its competing phases.", "r²SCAN can give a metal moments that are too large, or that the real one lacks, and can choose the wrong order."], "caution": "Some of these results are doubtful; see the notes after them.", "structure": {"cell": {"a": 5.218, "b": 5.221, "c": 7.378, "beta": 101.25}, "sites": [["Y", "4a", 0, 0.0734, 0], ["Fe", "4a", 0.0432, 0.4407, 0.7063], ["C", "4a", 0.3185, 0.1917, 0.7846], ["C", "4a", 0.4727, 0.073, 0.9406]], "relaxed_in": "r²SCAN", "starting_structure": "a calculated one from the Alexandria database"}, "values": {"sites": {"Y": {"Vzz_1e21_V_per_m2": -2.28, "asymmetry": 0.77}, "Fe": {"Vzz_1e21_V_per_m2": 9.3, "asymmetry": 0.74}, "C1": {"Vzz_1e21_V_per_m2": 2.38, "asymmetry": 0.54, "Vzz_axis": "at 89° to its shortest bond (to C)"}, "C2": {"Vzz_1e21_V_per_m2": 2.41, "asymmetry": 0.57, "Vzz_axis": "at 90° to its shortest bond (to C)"}}}, "ground_state": {"method": "r²SCAN", "program": "dft", "energy_above_hull_meV_per_atom": 23, "magnetic_order": "antiferromagnetic"}, "notes_on_the_results": {"notes": ["By Löwdin's projections, C1's p orbital along the axis of Vzz holds 1.07 electrons, and the two across it 1.15 each on average; C2's p orbital along the axis of Vzz holds 1.06 electrons, and the two across it 1.17 each on average. These counts move charge from anions to cations, so they compare only between sites with like neighbours, and to about 0.03 electron. In our tests an imbalance of under 0.2 electron followed the gradient poorly.", "At Y and Fe, a coarser mesh of k-points may change the gradient by up to a quarter, or by 0.04 × 10²¹ V/m² where it is small."]}, "run_times": {"this_property": ["r²SCAN single point with electric field gradients, 2 runs (8 atoms, spin-polarised): 5.8 min (2,023 k-points) and 8.8 min (4,356 k-points) on 16 vCPUs (Intel Xeon).", "r²SCAN single point (8 atoms, 960 k-points, spin-polarised): 77 s on 16 vCPUs (AMD EPYC).", "Together these used 4.3 vCPU-hours."]}}